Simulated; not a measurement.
{"formula": "Y3CuZn", "space_group": "Cmcm", "property": "relaxed structure and formation energy", "method": {"name": "r²SCAN", "program": "dft", "known_error": "On alloys and other crystals with few anions or none in our tests, it missed measured formation enthalpies by 0.05 eV per atom and volumes by 1.5% on average. Its competing phases and elements may have used any of our builds. Put on one zero, their energies agreed within 0.13 meV per atom in nine of ten, but about one magnetic run in fifty ended in another state."}, "notes": ["A learned potential took the relaxation's first steps, and DFT finished it. No distortion of lower symmetry was looked for, except any that an order of spins or orbitals brings, so the crystal may be unstable against one.", "The hull is built from a list of measured and predicted phases of these elements, in the same method. Most of those were relaxed by a learned potential and then loosely by DFT, which in a few left the potential's cell as it was.", "In our tests the cohesive energies of 22 transition metals missed by 0.4 eV per atom on average, and a compound carries its elements' errors in proportion.", "The states at the Fermi level are averaged over about 0.1 eV.", "A label such as Y1 counts that element's sites, in the structure's order.", "The formation energy is relative to hcp Y (ferromagnetic in r²SCAN, unlike the real metal; the moments lower that metal by about 40 meV per Y atom), fcc Cu and hcp Zn.", "Our list of phases has no other structure of this formula, so none was compared."], "caution": "Some of these results are doubtful; see the notes after them.", "structure": {"cell": {"a": 4.996, "b": 19.289, "c": 5.003}, "sites": [["Y", "4c", 0, 0.0688, 0.25], ["Y", "4c", 0, 0.2481, 0.25], ["Y", "4c", 0, 0.4278, 0.25], ["Cu", "4c", 0, 0.6609, 0.25], ["Zn", "4c", 0, 0.8416, 0.25]], "relaxed_in": "r²SCAN", "before_relaxation": {"source": "a calculated one from the Alexandria database", "space_group": "Cmcm", "cell": {"a": 5.019, "b": 19.265, "c": 5.018}, "sites": [["Y", "4c", 0, 0.0684, 0.25], ["Y", "4c", 0, 0.2492, 0.25], ["Y", "4c", 0, 0.4297, 0.25], ["Cu", "4c", 0, 0.6619, 0.25], ["Zn", "4c", 0, 0.8418, 0.25]]}}, "values": {"formation_energy_eV_per_atom": -0.223, "energy_above_hull_meV_per_atom": 38, "cohesive_energy_eV_per_atom": 3.77, "band_gap_eV": 0.0, "states_at_fermi_level_per_eV_per_atom": 0.72, "unenhanced_sommerfeld_coefficient_mJ_per_K2_per_mol_of_atoms": 1.69, "density_g_per_cm3": 5.45, "volume_Å3_per_atom": 24.11, "magnetic_order": "antiferromagnetic", "kind_of_order_is_decided_in_this_method": true, "net_moment_μB_per_formula_unit": 0.0, "dimensions_of_bonding": 3, "is_polar": false, "nearest_neighbours_Å": {"Y–Zn": 3.0, "Y–Cu": 3.01}, "neighbours": {"Y1": "2 Zn at 3.04 Å, 2 Cu at 3.07 Å and 9 Y at 3.46 to 3.69 Å", "Y2": "4 Cu (2 at 3.01 and 2 at 3.06 Å), 4 Zn (2 at 3.04 and 2 at 3.08 Å) and 6 Y (1 at 3.46, 1 at 3.47 and 4 at 3.54 Å)", "Y3": "2 Zn at 3.00 Å, 2 Cu at 3.03 Å and 9 Y at 3.47 to 3.74 Å", "Cu": "8 Y at 3.01 to 3.07 Å", "Zn": "8 Y (2 at 3.00, 4 at 3.04 and 2 at 3.08 Å)"}, "shortest_distances_of_other_pairs_Å": {"Cu–Zn": 3.48}, "lowest_mixture_of_other_formulas": [{"formula": "Y2Zn", "space_group": "Pnma", "share_of_atoms": 0.6, "formation_energy_eV_per_atom": -0.273, "structure_is_from": "OQMD"}, {"formula": "YCu", "space_group": "Pnma", "share_of_atoms": 0.4, "formation_energy_eV_per_atom": -0.242, "structure_is_from": "the Materials Project"}], "energy_above_that_mixture_meV_per_atom": 38}, "notes_on_the_results": {"notes": ["Only some starts reach its moments, and DFT often gives such a metal moments that the real one lacks, so this one's may not be real."]}, "run_times": {"relaxation_and_ground_state": ["The learned potential PET-MAD, first guess at the structure, which DFT may not use (10 atoms): 12 s on 4 vCPUs (AMD EPYC).", "r²SCAN single point, 3 runs (10 atoms): from 20 s (216 k-points, light settings) to 48 s (384 k-points) on 4 vCPUs, summing to 92 s.", "r²SCAN single point, 12 runs (spin-polarised): from 10 s (10 atoms, 216 k-points, light settings) to 75 s (20 atoms, 120 k-points, light settings) on 16 vCPUs, summing to 5.8 min.", "r²SCAN relaxation, 3 runs (5 steps): from 10 s (10 atoms, 160 k-points) to 2.2 min (20 atoms, 192 k-points, spin-polarised) on 16 vCPUs (AMD EPYC), summing to 2.8 min.", "r²SCAN single point with band energies (20 atoms, 192 k-points, bands at 161 k-points, spin-polarised): 69 s on 16 vCPUs (AMD EPYC).", "Together these used 2.7 vCPU-hours."]}}